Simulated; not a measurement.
{"formula": "Zr2Co3Ru", "space_group": "P6_3/mmc", "property": "orbital make-up of the electronic states", "method": {"name": "r²SCAN, with Löwdin's projections of the states", "program": "our DFT code", "known_error": "In our tests on 61 crystals, our DFT code and VASP agreed within 0.05 eV on a centre and 1 point on a share nine times in ten, but another choice of orbitals often changes a share by 10 to 60% of itself, and typically moves a centre by 0.1 eV, or by 0.3 for an early metal's d and 0.7 for a metal's p."}, "notes": ["Our DFT code projects the states on free atoms' orbitals, made orthogonal by Löwdin's method, and our own script averages over energy, so counts and shares are approximate.", "A shell's centre is the mean energy of the middle 80% of its filled states, over all its element's atoms, and its marks are the means around their 10% and 90% points. Its count includes its share of the bonds, so a formally empty shell has one too.", "Energies are from the Fermi level, and states are counted down to −12 eV, or −17 for Zr 4d. A shell may have gaps between its marks, so its centre is a mean and needn't be a level. Weight in a distant band can pull a mark far out, and the centre too.", "Densities of states are of both spins, and are converged to about 5%, except beside narrow peaks and in dips. Those at the Fermi level are averaged over about 0.1 eV, so beside a steep edge they take in its tail.", "The rest of the states lies in shells that aren't named, such as most elements' outer s, or in no orbital, as between the atoms. Most metals' empty p shells aren't projected on, so their neighbours' counts and shares take in part of that weight.", "The remaining notes are on the crystal's structure and ground state.", "r²SCAN puts the magnetic metals Cr, Fe and Co too low in energy beside many of their compounds, so one that has been made can seem unstable, most of all where that element is among its competing phases.", "r²SCAN can give a metal moments that are too large, or that the real one lacks, and can choose the wrong order."], "caution": "The crystal's structure or ground state is in some doubt; see the notes after the results.", "structure": {"cell": {"a": 4.847, "c": 8.613}, "sites": [["Zr", "4f", "1/3", "2/3", 0.0718], ["Co", "6h", 0.8297, 0.6594, 0.25], ["Ru", "2a", 0, 0, 0]], "relaxed_in": "r²SCAN", "starting_structure": "a calculated one from the Alexandria database"}, "values": {"filled_shells": {"Zr 4d": {"electrons_per_atom": 3.1, "centre_eV": -2.62, "lower_mark_eV": -4.8, "upper_mark_eV": -0.6}, "Co 3d": {"electrons_per_atom": 7.8, "centre_eV": -2.58, "lower_mark_eV": -4.3, "upper_mark_eV": -0.8}, "Ru 4d": {"electrons_per_atom": 7.4, "centre_eV": -2.76, "lower_mark_eV": -4.5, "upper_mark_eV": -0.8}}, "states_at_the_fermi_level_per_eV_per_atom": 0.81, "mean_states_per_eV_per_atom_in_ranges_from_the_fermi_level": {"−1.5 to 0 eV": 0.95, "−0.3 to 0 eV": 0.84, "0 to 0.3 eV": 0.91, "0 to 1.5 eV": 1.17}, "shares_at_the_fermi_level_percent": {"Co 3d": 51, "Zr 4d": 25, "Ru 4d": 13, "the rest": 11}, "states_at_the_fermi_level_per_eV_per_atom_of_its_element": {"Zr 4d": 0.6, "Co 3d": 0.83, "Ru 4d": 0.62}}, "ground_state": {"method": "r²SCAN", "program": "our DFT code", "energy_above_hull_meV_per_atom": 112, "magnetic_order": "antiferromagnetic", "kind_of_order_is_decided_in_this_method": false}, "notes_on_the_results": {"notes": ["Within 1.5 eV of the Fermi level the density of states, per eV and atom and averaged over about 0.1 eV, is highest (1.47) at +0.50 eV. Within 1.5 eV of the Fermi level it is lowest (0.68) at −0.95 eV.", "The remaining notes are on the crystal's structure and ground state.", "Another structure of this formula, one built by analogy with a form of Zr₂FeCo₃, in space group R-3m, lies 13 meV per atom below the crystal.", "The magnetic order is undecided, since the lowest states are too close to rank with confidence.", "In its magnetic order, a distortion shifts atoms by up to 0.02 Å, which is averaged out in the structure that is given."]}, "run_times": {"this_property": ["Our DFT code, r²SCAN single point with density of states (24 atoms, 243 k-points, 1,024-point k-mesh for the density of states, spin-polarised): 1.9 min on 16 vCPUs (AMD EPYC)."]}}